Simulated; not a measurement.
{"material": "rock-salt MgO with 12 Be for Mg in 16 formula units, in the lowest arrangement found, stress-free", "wanted": "its permittivity, soft modes and gap, as a capacitor's dielectric", "series": ["rock-salt MgO with n times 1 Be for Mg, in the lowest arrangement found, stress-free: the share changes"], "method": "Plane-wave PAW DFT in VASP 6.6.1 (a patched build, r10 and r13), at 0 K and without spin, in a neutral periodic cell, Mg₄Be₁₂O₁₆. It has a cutoff of 600 eV, mostly the GW potentials, a correction for Pulay stress, and 16 k-points, moved a quarter of a step off Γ. The learned potential PET-MAD relaxed all 12 distinct arrangements of the added and missing atoms. It then searched for distortions from 267 shaken starts, and PBEsol relaxed its lowest 4 minima and went on from the lowest. As each Be can leave its site in many ways, the stress-free cell at first had three searches, of which a later one replaced the first only if PBEsol put it 3 meV per formula unit lower. As the cell repeats, its remaining Mg atoms form endless rows of sites under 4 Å apart. Each functional relaxed the atoms and the lattice itself, and went on downhill wherever a vibration at Γ was unstable, alone or with a strain, whose stiffness was taken from the learned potential. So only distortions with this cell's period were tried. PBEsol then relaxed the cell again from the forms into which a field of 1 MV/cm, in any functional, had switched it while storing under a quarter of its work, and from the lowest minimum of at least eight more searches, each four times as long as the first and from another seed. Its lowest may have another arrangement of the atoms, and the other functionals went on from that one. PBEsol had put another form of the rock-salt cell, with 5.1% less volume, within 21 meV per formula unit of its own, so r²SCAN+rVV10 and the LDA then relaxed it too. That gave no minimum of this phase over 0.5 meV per formula unit below the one that each functional already had, which may be such a form itself. Lower forms may remain. Force constants are by central differences: along all 93 directions in PBEsol, and along the soft and polar ones (17 in r²SCAN+rVV10 and 16 in the LDA) in the others, with PBEsol's between the rest. Optical permittivities and Born charges are by perturbation theory, which VASP doesn't have for meta-GGAs. So each permittivity that is labelled r²SCAN+rVV10 has that functional's structure and forces, but PBEsol's optical part and Born charges on that structure. For fields of 1 MV/cm, the atoms are relaxed at fixed strain under the field's forces on their zero-field Born charges, with the symmetry that the field leaves. Gaps are on a finer mesh through Γ. A hybrid's is for the r²SCAN+rVV10 structure, as PBEsol's gap there plus the hybrid's change from it on a coarse mesh. The dielectric-dependent hybrid is PBE0 with its share of exact exchange set to 1 over PBEsol's mean optical permittivity there.", "definitions": "Permittivities are relative and at fixed strain, for one domain with classical ions at 0 K, and have no part from moving walls, hopping defects or carriers. a, b and c are the conventional axes of the ideal rock-salt structure, as this cell deforms them. Where it shears them, values along a, b and c are along the three perpendicular directions that lie nearest to them. A mean is a third of the trace. A numerical range is for every force constant being 0.1 eV/Å² stiffer or softer, and a permittivity is given as over a value where a direction that carries a dipole is too flat to resolve. The permittivity between two fields is the change in electric displacement over the change in field, each applied to the relaxed cell. An axis's soft mode is the lowest transverse vibration that gives at least a tenth of the ions' permittivity along it, or else the one that gives most. Where several give about a tenth, a slight change in the forces can change which that is. A negative frequency is an imaginary one. A polar distortion is one that allows a polarisation which the ions on their ideal sites wouldn't, and may be only a dopant's off-centring. Shifts are from the nearest ideal sites, less the anions' mean shift. Their polarisation has no part from the electrons, and includes that of the atoms that move around a dopant or vacancy, which isn't ferroelectricity. Space groups hold within 0.012 Å, and coordinations are Hoppe's effective ones. A cell's framework is the bonds of the cations on Mg's sites, up to 1.3 times each one's mean length. The cell counts as its phase while it keeps most of the ideal framework's bonds, gains few others, and keeps roughly its shape, so it may be tilted, distorted, or rebuilt around a dopant.", "known_errors": ["Against measurements, where the first method is judged by marks that were set beforehand. In these checks alone, a cell with any polar distortion counts as having a 1/ε of 0, since none of the measured crystals is ferroelectric.", "1/ε of rock-salt oxides at room temperature, in r²SCAN+rVV10, PBEsol and the LDA: 4 values are off by a mean 20%, 32% and 29%, or with signs −18%, −32% and −27% (mark 20%). That passes.", "1/ε between undoped oxides or their axes, in r²SCAN+rVV10, PBEsol and the LDA: 20 changes are off by 23%, 24% and 26% of their mean size (mark 50%); the sign is right in 20, 20 and 20 of 20 (mark 80%). That passes. Scored again afterwards, with each polar cell's own permittivity: 20 changes are off by 24%, 26% and 26% of their mean size; the sign is right in 20, 19 and 20 of 20.", "1/ε with doping or alloying, in rutile, perovskites and MgO, where Al in rutile has only a sign, in r²SCAN+rVV10, PBEsol and the LDA: 7 changes are off by 132%, 122% and 136% of their mean size (mark 50%); the sign is right in 8, 5 and 7 of 10 (mark 80%). That misses. Scored again afterwards, with each polar cell's own permittivity: 7 changes are off by 62%, 72% and 63% of their mean size; the sign is right in 8, 6 and 7 of 10.", "The permittivity in a field has no check against measurements for such oxides.", "Undoped oxides' soft modes at room temperature, in r²SCAN+rVV10, PBEsol and the LDA: 11 values are off by a mean 17%, 27% and 15%, or with signs −14%, −27% and −9% (mark 15%). That misses.", "Undoped oxides' lattice constants at room temperature, in r²SCAN+rVV10, PBEsol and the LDA: 12 values are off by a mean 0.2%, 0.3% and 1.2%, or with signs −0.2%, −0.3% and −1.2% (mark 0.5%). That passes.", "Undoped oxides' optical permittivity, which for the first method is PBEsol's on its structure, in r²SCAN+rVV10, PBEsol and the LDA: 7 values are off by a mean 15%, 16% and 15%, or with signs 15%, 16% and 15% (mark 10%). That misses.", "Undoped oxides' gaps, mostly optical ones, in HSE06, the dielectric-dependent hybrid, r²SCAN+rVV10, PBEsol and the LDA: 18 values are off by a mean 8%, 6%, 29%, 42% and 40%, or with signs −2.6%, 3.0%, −29%, −42% and −40% (mark 10%); 11 changes are off by 38%, 20%, 38%, 48% and 43% of their mean size (mark 50%); the sign is right in 10, 11, 10, 9 and 10 of 11 (mark 80%). That passes.", "Measured films of about Mg₁₃Be₃O₁₆ have a permittivity of 18 (Lee and others), nearly twice MgO's, which this method misses: r²SCAN+rVV10 gives about 9.6, against MgO's 9.5.", "A finer k-mesh moved a soft mode's force constant by up to 0.1 eV/Å² in rutile, anatase and SrTiO₃, which is about 3% of a permittivity of 100, and 30% of one of 1,000. Equivalent axes can differ by as much. Four cases were repeated whole on finer meshes, which moved their gaps by under 1%.", "In the first 63 repeats in Quantum ESPRESSO, with other potentials, PBEsol's 1/ε differed by a median 3%. Soft crystals differed more: KTaO₃'s permittivity was about 330 here and 2,500 there, and BaO's 109 and 75.", "A doped cell is one arrangement, and not an average over them. So the arrangement, and the cell's shape, can decide the sign of a change, and of a trend with the share.", "The learned potential slightly favours polar forms. Of the first 135 cells that were searched again from another seed, two ended lower, by 1 and 4 meV per formula unit. "], "doubts": ["Some of these results are doubtful; see the notes after them."], "optical_permittivity_along_a_b_c": {"PBEsol on the r²SCAN+rVV10 structure": [3.49, 3.47, 3.47], "PBEsol": [3.52, 3.49, 3.49], "LDA": [3.48, 3.44, 3.44]}, "the_cell's_lowest_and_highest_optical_vibration_per_cm": {"PBEsol": [-231, 885]}, "gap_eV": {"r²SCAN+rVV10": 6.67, "PBEsol": 5.75, "LDA": 6.25, "HSE06": 7.62, "dielectric-dependent hybrid": 8.78}, "dielectric-dependent_hybrid's_share_of_exact_exchange": 0.288, "no_value": {"r²SCAN+rVV10": "The atoms were still moving after 40 steps in the field. It's a saddle, from which it falls by 474.1 meV per formula unit into another structure, so nothing is given in which the ions move.", "PBEsol": "It's a saddle, from which it falls by 419.5 meV per formula unit into another structure, so nothing is given in which the ions move.", "LDA": "It's a saddle, from which it falls by 410.3 meV per formula unit into another structure, so nothing is given in which the ions move."}, "space_group": {"r²SCAN+rVV10": "C2/m", "PBEsol": "C2/m", "LDA": "C2/m"}, "a_b_c_A": {"r²SCAN+rVV10": [4.138, 3.724, 3.724], "PBEsol": [4.115, 3.733, 3.733], "LDA": [4.054, 3.697, 3.697]}, "angles_deg": {"r²SCAN+rVV10": [90.5, 90.1, 89.9], "PBEsol": [90.5, 90.1, 89.9], "LDA": [90.5, 90.1, 89.9]}, "volume_per_formula_unit_A3": {"r²SCAN+rVV10": 14.35, "PBEsol": 14.34, "LDA": 13.85}, "mean_polar_shift_of_Mg_along_a_b_c_A": {"r²SCAN+rVV10": [0.0, 0.0, 0.0], "PBEsol": [0.0, 0.0, 0.0], "LDA": [0.0, 0.0, 0.0]}, "what_explains_them_in_r²SCAN+rVV10": {"by_element": {"Be": {"mean_bond_A": 1.743, "shortest_bond_A": 1.605, "coordination": 4.3, "largest_shift_A": 0.48, "mean_PBEsol_born_charge_along_a_b_c_e": [1.98, 2.15, 2.15]}, "Mg": {"mean_bond_A": 2.022, "shortest_bond_A": 1.958, "coordination": 5.8, "largest_shift_A": 0.12, "mean_PBEsol_born_charge_along_a_b_c_e": [2.02, 2.0, 2.0]}, "O": {"largest_shift_A": 0.28, "mean_PBEsol_born_charge_along_a_b_c_e": [-1.99, -2.11, -2.11]}}, "framework's_bonds": {"ideal": 96, "lost": 14, "new": 0}, "valence_edge": {"over_the_mean_potential_at_the_oxygen_cores_eV": 122.22, "elements'_shares": {"O": 0.96}}, "conduction_edge": {"over_the_mean_potential_at_the_oxygen_cores_eV": 128.89, "elements'_shares": {"O": 0.49, "Be": 0.39, "Mg": 0.12}}}, "changes": {"from": "rock-salt MgO, stress-free", "the gap, in eV": {"r²SCAN+rVV10": 0.92, "PBEsol": 1.1, "LDA": 1.21, "HSE06": 0.96, "dielectric-dependent hybrid": 0.67, "methods_agree_on_the_sign": "yes"}}, "r²SCAN+rVV10_structure": {"cell_A": [[4.138, 3.71, 3.704], [4.144, 3.744, -3.744], [-4.132, 3.739, -3.739]], "fractional_positions": {"Be": "0.2500 0.0472 0.7242; 0.0163 0.2418 0.2582; 0.9815 0.9683 0.0190; 0.2500 0.2028 0.0258; 0.9815 0.5502 0.4625; 0.5185 0.2817 0.7310; 0.4837 0.0082 0.4918; 0.6842 0.9821 0.2394; 0.8158 0.2679 0.5106; 0.8158 0.4162 0.8052; 0.5185 0.6998 0.2875; 0.6842 0.8338 0.9448", "Mg": "0.9912 0.7544 0.7456; 0.2500 0.4819 0.2519; 0.2500 0.7681 0.4981; 0.5088 0.4956 0.0044", "O": "0.9998 0.0268 0.5140; 0.0195 0.2402 0.7598; 0.9998 0.4734 0.9857; 0.4805 0.0098 0.9902; 0.2500 0.0087 0.2583; 0.5413 0.4793 0.5207; 0.9587 0.7707 0.2293; 0.2500 0.5045 0.7073; 0.2500 0.2413 0.4917; 0.5002 0.2232 0.2360; 0.7300 0.0034 0.7666; 0.5002 0.7766 0.7643; 0.2500 0.7455 0.0427; 0.7700 0.4834 0.2867; 0.7700 0.2466 0.9834; 0.7300 0.7666 0.4633"}}, "notes_on_the_results": {"doubts": ["From one start PBEsol relaxed the rock-salt cell into another structure, 504 meV per formula unit lower.", "From some starts the learned potential relaxed the rock-salt cell into another structure, which it put about 700 meV per formula unit lower, so that cell is probably only metastable."]}, "run_times": ["a search with the learned potential PET-MAD, 5 runs (8 to 32 atoms): 26 to 491 s each on 16 vCPUs (AMD EPYC).", "a search with the learned potential PET-MAD, 26 runs (32 atoms): 119 to 398 s each on 32 vCPUs (AMD EPYC, Intel Xeon).", "PBEsol relaxation in VASP, 23 runs (32 atoms): 25 to 1,230 s each on 32 vCPUs (AMD EPYC, Intel Xeon).", "PBEsol forces on displaced atoms in VASP, 5 runs (32 atoms): 329 to 517 s each on 32 vCPUs (AMD EPYC, Intel Xeon).", "r²SCAN+rVV10 relaxation in VASP, 14 runs (32 atoms): 158 to 1,266 s each on 32 vCPUs (AMD EPYC, Intel Xeon).", "PBEsol permittivity and Born charges by perturbation theory in VASP, 4 runs (32 atoms): 199 to 327 s each on 32 vCPUs (AMD EPYC, Intel Xeon).", "r²SCAN+rVV10 forces on displaced atoms in VASP, 8 runs (32 atoms): 261 to 681 s each on 32 vCPUs (AMD EPYC, Intel Xeon).", "LDA relaxation in VASP, 11 runs (32 atoms): 64 to 1,227 s each on 32 vCPUs (AMD EPYC, Intel Xeon).", "LDA forces on displaced atoms in VASP, 3 runs (32 atoms): 126 to 344 s each on 32 vCPUs (AMD EPYC).", "r²SCAN+rVV10 relaxation under constant forces in VASP, 8 runs (32 atoms): 855 to 1,338 s each on 32 vCPUs (AMD EPYC).", "PBEsol relaxation under constant forces in VASP, 2 runs (32 atoms): 641 to 962 s each on 32 vCPUs (AMD EPYC).", "LDA permittivity and Born charges by perturbation theory in VASP, 2 runs (32 atoms): 188 to 294 s each on 32 vCPUs (AMD EPYC, Intel Xeon).", "LDA relaxation under constant forces in VASP, 3 runs (32 atoms): 53 to 1,205 s each on 32 vCPUs (AMD EPYC, Intel Xeon).", "a relaxation under constant forces in VASP, with no result: 356 s on 32 vCPUs (AMD EPYC).", "r²SCAN+rVV10 levels on a fine mesh in VASP (32 atoms): 123 s on 32 vCPUs (Intel Xeon).", "PBEsol levels on a fine mesh in VASP, 3 runs (32 atoms): 54 to 96 s each on 32 vCPUs (AMD EPYC, Intel Xeon).", "LDA levels on a fine mesh in VASP (32 atoms): 58 s on 32 vCPUs (Intel Xeon).", "HSE06 single point in VASP, 4 runs (8 to 32 atoms): 30 to 359 s each on 32 vCPUs (AMD EPYC).", "dielectric-dependent hybrid single point in VASP (32 atoms): 487 s on 32 vCPUs (AMD EPYC).", "a relaxation with the learned potential PET-MAD (32 atoms): 55 s on 8 vCPUs (Intel Xeon).", "PBEsol relaxation in VASP, 4 runs (8 to 16 atoms): 9 to 29 s each on 16 vCPUs (AMD EPYC, Intel Xeon).", "PBEsol forces on displaced atoms in VASP (16 atoms): 86 s on 16 vCPUs (AMD EPYC).", "r²SCAN+rVV10 relaxation in VASP, 2 runs (8 to 16 atoms): 57 to 439 s each on 16 vCPUs (AMD EPYC, Intel Xeon).", "PBEsol permittivity and Born charges by perturbation theory in VASP (16 atoms): 111 s on 16 vCPUs (Intel Xeon).", "r²SCAN+rVV10 forces on displaced atoms in VASP (16 atoms): 383 s on 16 vCPUs (AMD EPYC).", "LDA relaxation in VASP, 2 runs (8 to 16 atoms): 5 to 36 s each on 16 vCPUs (Intel Xeon).", "LDA forces on displaced atoms in VASP (16 atoms): 42 s on 16 vCPUs (AMD EPYC).", "PBEsol levels on a fine mesh in VASP, 2 runs (8 to 16 atoms): 25 to 38 s each on 16 vCPUs (AMD EPYC, Intel Xeon)."]}